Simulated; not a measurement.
{"formula": "AgCoO2", "space_group": "P6_3/mmc", "property": "effective masses", "method": {"name": "r²SCAN+U without spin–orbit coupling or phonons, as the bare bands' conductivity masses, averaged over each edge's carriers at 300 K", "program": "The DFT code and BoltzTraP2 26.3.1"}, "notes": ["A carrier's mass is the harmonic mean over directions.", "The distance to the next band is the least at one k-point, among the states within 0.1 eV of the edge.", "Coordinates of k are in the reciprocal axes of the conventional cell.", "The remaining notes are on the crystal's structure and ground state.", "r²SCAN+U puts Cu's and Ag's filled d levels too high, so such a compound's gap is typically 0.8 to 1.5 eV too narrow, and can close."], "caution": "Some of these results are doubtful; see the notes after them.", "values": {"electron_mass_mₑ": 0.68, "electron_masses_by_direction_mₑ": {"in the ab plane": 0.72, "along c": 0.61}, "electron_density_of_states_mass_mₑ": 2.3, "effective_density_of_conduction_states_at_300_K_per_cm3": 9e+19, "conduction_bottom_at": "near k = (0.31, 0, 0)", "distance_to_the_next_conduction_band_eV": 0.05, "hole_mass_mₑ": 3.4, "hole_masses_by_direction_mₑ": {"in the ab plane": 3.3, "along c": 3.6}, "hole_density_of_states_mass_mₑ": 15, "effective_density_of_valence_states_at_300_K_per_cm3": 1.5e+21, "valence_top_at": "near k = (0.29, 0.26, 0)", "distance_to_the_next_valence_band_eV": 0.0}, "structure": {"cell": {"a": 2.867, "c": 24.508}, "sites": [["Ag", "2a", 0, 0, 0], ["Ag", "2c", "1/3", "2/3", 0.25], ["Co", "4f", "1/3", "2/3", 0.625], ["O", "4e", 0, 0, 0.0858], ["O", "4f", "1/3", "2/3", 0.1642]], "relaxed_in": "r²SCAN+U (U = 2.3 eV on Co)", "starting_structure": "a calculated one from the Materials Project"}, "ground_state": {"method": "r²SCAN+U", "program": "dft", "energy_above_hull_meV_per_atom": 0, "magnetic_order": "none"}, "notes_on_the_results": {"notes": ["HSE06 puts the valence top at M, so the holes' masses may differ from these."], "on_the_method": {"known_error": "We have no test on bands as narrow as its holes', whose masses depend strongly on the functional and the U, and whose real carriers often hop as small polarons."}}, "run_times": {"this_property": ["r²SCAN+U single point with band energies, 2 runs (16 atoms, 338 k-points): 17 s (bands at 2 k-points) and 34 s (bands at 48 k-points) on 4 vCPUs (AMD EPYC).", "r²SCAN+U single point with band energies, 5 runs (16 atoms, 338 k-points): from 12 s (bands at 258 k-points) to 23 s (bands at 320 k-points) on 16 vCPUs (AMD EPYC), summing to 88 s.", "BoltzTraP2, band interpolation and Boltzmann transport (16 atoms, 7 bands, 718 irreducible k-points): 44 s on 4 vCPUs (AMD EPYC).", "Together these used 30 vCPU-minutes."]}}